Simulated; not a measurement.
{"formula": "TiRuPt", "space_group": "Cm", "property": "Bader charges", "method": {"name": "r²SCAN, with Bader's analysis of the density", "program": "our DFT code", "known_error": "In our tests on over 100 crystals, our DFT code's and VASP's mean charges of an element differed by 0.01 e in the median, and by about 0.3 e at most, in perchlorates, where our DFT code's match a calculation with all the electrons."}, "notes": ["Sites are numbered by element in the order of the structure's list, and are given only where an element's atoms differ by 0.05 e or more.", "A Bader charge is not an oxidation state: in a salt it's usually smaller, and in an alloy it also counts how the atoms share the space.", "Our own script averages the atoms' charges, and gives any maximum of the density on a bond between two like atoms of a non-metal or metalloid to those atoms.", "Electrons between the atoms, as in an electride, count as an atom's unless the density has a maximum there.", "The values leave out spin–orbit coupling."], "values": {"mean_charges_e": {"Ti": 1.53, "Ru": -0.4, "Pt": -1.12}, "charges_of_unlike_sites_e": {"Ru1": -0.52, "Ru2": -0.29}, "mean_basin_volumes_Å3": {"Ti": 9.1, "Ru": 15.8, "Pt": 19.1}}, "structure": {"cell": {"a": 8.67, "b": 3.9, "c": 5.427, "beta": 106.55}, "sites": [["Ti", "2a", 0, 0, 0], ["Ti", "2a", 0.2977, 0, 0.6123], ["Ru", "2a", 0.3244, 0, 0.1322], ["Ru", "2a", 0.6457, 0, 0.2971], ["Pt", "2a", 0.6534, 0, 0.8039], ["Pt", "2a", 0.9742, 0, 0.4811]], "relaxed_in": "r²SCAN", "starting_structure": "a calculated one from the Alexandria database"}, "ground_state": {"method": "r²SCAN", "program": "our DFT code", "energy_above_hull_meV_per_atom": 66, "magnetic_order": "none"}, "run_times": {"this_property": ["Our DFT code, r²SCAN single point with Bader charges (6 atoms, 972 k-points): 52 s on 4 vCPUs (AMD EPYC)."]}}